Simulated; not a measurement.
{"formula": "La2Ni3P4", "space_group": "P-4m2", "property": "relaxed structure and formation energy", "method": {"name": "r²SCAN", "program": "dft", "known_error": "On compounds other than oxides and halides in our tests, it missed measured formation enthalpies by 0.06 eV per atom and volumes by 1.6% on average. Its competing phases and elements may have used any of our builds. Put on one zero, their energies agreed within 0.13 meV per atom in nine of ten, but about one magnetic run in fifty ended in another state."}, "notes": ["A learned potential took the relaxation's first steps, and DFT finished it. No distortion of lower symmetry was looked for, except any that an order of spins or orbitals brings, so the crystal may be unstable against one.", "The hull is built from a list of measured and predicted phases of these elements, in the same method. Most of those were relaxed by a learned potential and then loosely by DFT, which in a few left the potential's cell as it was.", "In our tests the cohesive energies of 22 transition metals missed by 0.4 eV per atom on average, and a compound carries its elements' errors in proportion.", "The states at the Fermi level are averaged over about 0.1 eV.", "A label such as Ni1 counts that element's sites, in the structure's order.", "The formation energy is relative to double hcp La, ferromagnetic fcc Ni and black P (measured enthalpies usually start from red P or else from white P, which lies higher).", "Our list of phases has no other structure of this formula, so none was compared."], "structure": {"cell": {"a": 4.032, "c": 9.22}, "sites": [["La", "2g", 0, 0.5, 0.2659], ["Ni", "1a", 0, 0, 0], ["Ni", "1b", 0.5, 0.5, 0], ["Ni", "1c", 0.5, 0.5, 0.5], ["P", "2g", 0, 0.5, 0.6229], ["P", "2g", 0, 0.5, 0.8794]], "relaxed_in": "r²SCAN", "before_relaxation": {"source": "a guess, made by putting other elements into another crystal's structure, and relaxing or resizing it with learned potentials", "space_group": "P-4m2", "cell": {"a": 4.039, "c": 9.176}, "sites": [["La", "2g", 0, 0.5, 0.2652], ["Ni", "1a", 0, 0, 0], ["Ni", "1b", 0.5, 0.5, 0], ["Ni", "1c", 0.5, 0.5, 0.5], ["P", "2g", 0, 0.5, 0.6237], ["P", "2g", 0, 0.5, 0.8792]]}}, "values": {"formation_energy_eV_per_atom": -1.099, "energy_above_hull_meV_per_atom": 20, "cohesive_energy_eV_per_atom": 5.03, "band_gap_eV": 0.0, "states_at_fermi_level_per_eV_per_atom": 0.39, "unenhanced_sommerfeld_coefficient_mJ_per_K2_per_mol_of_atoms": 0.92, "density_g_per_cm3": 6.4, "volume_Å3_per_atom": 16.66, "magnetic_order": "none", "dimensions_of_bonding": 3, "is_polar": false, "nearest_neighbours_Å": {"Ni–P": 2.3, "La–Ni": 2.95}, "neighbours": {"La": "6 Ni (2 at 2.95 and 4 at 3.17 Å), 10 P at 3.03 to 3.56 Å and 4 La at 4.03 Å", "Ni1": "4 P at 2.30 Å, 4 Ni at 2.85 Å and 4 La at 3.17 Å [NiP₄ tetrahedron, angles 103 to 122°]", "Ni2": "4 P at 2.30 Å, 4 Ni at 2.85 Å and 4 La at 3.17 Å [NiP₄ tetrahedron, angles 103 to 122°]", "Ni3": "4 P at 2.31 Å and 4 La at 2.95 Å [NiP₄ tetrahedron, angles 104 to 121°]", "P1": "2 Ni at 2.31 Å, 1 P at 2.37 Å and 5 La (4 at 3.03 and 1 at 3.29 Å)", "P2": "4 Ni at 2.30 Å, 1 P at 2.37 Å and 4 La at 3.15 Å"}, "lowest_mixture_of_other_formulas": [{"formula": "LaNi5P3", "space_group": "Cmcm", "share_of_atoms": 0.488, "formation_energy_eV_per_atom": -0.864, "structure_is_from": "the Materials Project"}, {"formula": "La6Ni6P17", "space_group": "I-43m", "share_of_atoms": 0.3, "formation_energy_eV_per_atom": -1.038, "structure_is_from": "the Materials Project"}, {"formula": "LaP", "space_group": "Fm-3m", "share_of_atoms": 0.212, "formation_energy_eV_per_atom": -1.823, "structure_is_from": "the Materials Project"}], "energy_above_that_mixture_meV_per_atom": 20}, "notes_on_the_results": {"notes": ["Through its 10 P, La shares faces with 4 La and 6 Ni, edges with 12 La, and corners with 12 Ni. Through their 4 P, Ni1 and Ni2 each share faces with 4 La, edges with 4 Ni, and corners with 8 La and 4 Ni (Ni–P–Ni 122°). Through its 4 P, Ni3 shares faces with 4 La, and corners with 8 La and 4 Ni (Ni–P–Ni 121°).", "The relaxed crystal is itself among the listed phases, one built by analogy with a form of Pr₂Ni₃P₄.", "No lower state came from starting with parallel spins."]}, "run_times": {"relaxation_and_ground_state": ["The learned potential PET-OMat, first guess at the structure, which DFT may not use (9 atoms): 18 s on 4 vCPUs (Intel Xeon).", "r²SCAN single point, 5 runs (9 atoms): from 12 s (64 k-points, spin-polarised) to 21 s (576 k-points) on 4 vCPUs (AMD EPYC), summing to 86 s.", "r²SCAN relaxation (9 atoms, 256 k-points, 5 steps): 30 s on 4 vCPUs (AMD EPYC).", "r²SCAN single point with band energies (9 atoms, 294 k-points, bands at 148 k-points): 11 s on 16 vCPUs (AMD EPYC).", "Together these used 12 vCPU-minutes."]}}